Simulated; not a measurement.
{"fragment": "H2O", "formula": "H2O", "covered_by": "I*, 7 in the cell, or 6.2 a nm²", "face": "Mo(110)", "about": "Part of a network of reactions for the thermal atomic layer deposition of Mo on itself. The slab was cut from the crystal at rev-vdW-DF2's lattice (a = 3.149 Å), and is 6.7 Å thick, with its lowest 50% of atoms held. In rev-vdW-DF2's tests of this slab with Cl, CO and an adatom, a finer k-mesh than the energies' moved an energy of adsorption by up to 0.03 eV (1.5%), a wider cell (where the site was the same) by 0.02 eV (0.8%), and more held layers by 0.02 eV (0.9%), where the percentages are of those energies' mean size. ", "method": "Plane-wave PAW DFT in our DFT code. rev-vdW-DF2 made the structures and vibrations, from starts that learned potentials proposed, and r²SCAN+rVV10, optB88-vdW and RPBE are single points on those structures. optB88-vdW is close kin to rev-vdW-DF2, so their agreement shows little. RPBE has no dispersion, so it binds large fragments too weakly, to the slab and to each other. A star marks what is adsorbed. Energies are electronic, with no zero-point energy unless they say so. PET-MAD ran with D3 dispersion. The slab is Mo64, with its lowest 32 atoms held, in a cell of 1.12 nm² by 25 Å, with a dipole correction. Its k-mesh is 2×2 shifted for structures and 3×3 for energies, which are extrapolated from a Gaussian smearing of 0.2 eV. Each energy had a search for lower electronic states. rev-vdW-DF2's also tested for a magnet, and the other methods have spin only where it found one. In a bond or a structure the slab's atoms are marked (s) and the layer's (l), and z is from the slab's highest atom under the layer alone. Atoms count as bonded within 1.22 times the sum of their covalent radii plus 0.1 Å, and hollows of different stacking aren't told apart. Wavenumbers are with the slab held still, so by the reduced mass the stretch of a bond to one of its atoms is too low, by up to about half where that atom is much the lighter. The layer is held still too, so the stretch of a heavy atom's bond to one of its light atoms can be several times too low. The layer's copies are spectators, and whatever the equation names is added to them. Every structure has that same count, which stay whole on the slab but are arranged anew, and its energy is taken against the layer alone, as its own search arranged it, which needn't be the lowest way. What is added can squeeze the spectators into the rest of a small cell, which can cost more than on a wide face at this coverage. Only a metal atom that is added, bare or in a complex, may bond to spectators, and not if one of its ligands is their like. Any other bond to one counts as another species, and so as another step. Whether such a layer would form, or last at a process's temperature, isn't tested here.", "the_layer_alone_in_rev-vdW-DF2": {"copies_by_their_bonds": {"I to 3 Mo": 6, "I to 4 Mo": 1}}, "known_errors": ["Against 9 binding energies of H, O and small molecules on Ru, Rh and Ir, derived from measurements, the mean absolute error was 0.33 eV (29% of the mean size) in rev-vdW-DF2, 0.49 (43%) in r²SCAN+rVV10, 0.33 (29%) in optB88-vdW and 0.29 (25%) in RPBE. In rev-vdW-DF2, all of them were too strong. RPBE's error is mostly that of NH₃ and two alkanes, which it binds too weakly or not at all. In rev-vdW-DF2, 7 differences between them of over 0.2 eV (0.61 on average) were 25% off, and 100% had the right sign. So rev-vdW-DF2 missed our pass mark (0.2 eV and 25%, with differences under 50% off and 85% right in sign). Trends between faces are barely tested. No measured case had a halogen, a precursor or a large ligand, or was on Mo or a compound.", "That check is of clean faces. Among spectators only two values were checked, water's binding among O on Ru and CO's barrier to burning among O on Rh (with 0.44 of a layer, against the measured 0.5), and the mean absolute error was 0.18 eV (20% of the mean size) in rev-vdW-DF2, 0.33 (37%) in r²SCAN+rVV10, 0.18 (21%) in optB88-vdW and 0.27 (30%) in RPBE. These are too few for a pass.", "A lower arrangement may exist. A fragment that is no step's reactant has seldom had such a start.", "Of 161 random states and tops on covered faces, a search twice as long from another seed found one lower by over 0.1 eV for 29 (18%), by 1.12 eV at most, and only a higher one for 25. It found one for 1 of the 2 that had none.", "In 14 random cases with no spin in the narrower cells, VASP's r²SCAN+rVV10 gave the saddles' heights over their two ends within 0.008 eV of this program's on average (1.0% of their mean size), and 0.04 eV at worst."], "search": "The learned potential PET-MAD relaxed 72 starts, and then 32 changes to the lowest. Another learned potential relaxed the lowest again. DFT relaxed 5 of the proposed structures.", "reaction": "H2O(g) → H2O*", "its_energy_eV": {"covered": {"rev-vdW-DF2": -0.51, "r²SCAN+rVV10": -0.6, "optB88-vdW": -0.53, "RPBE": 0.07, "range": "0.67 eV, 157% of their mean size (0.09 eV without RPBE)", "signs": "differ, but only by RPBE's"}, "clean": {"rev-vdW-DF2": -0.68, "r²SCAN+rVV10": -0.79, "optB88-vdW": -0.69, "RPBE": -0.29}}, "rise_from_the_clean_face_eV": {"rev-vdW-DF2": 0.17, "r²SCAN+rVV10": 0.19, "optB88-vdW": 0.15, "RPBE": 0.36, "range": "0.21 eV, 97% of their mean size (0.04 eV without RPBE)", "signs": "agree"}, "in_rev-vdW-DF2": {"bonded": "O to 1 Mo", "bonded_on_the_clean_face": "O to 1 Mo", "bonds_to_the_slab_Å": {"O1–Mo(s)": [2.33]}, "own_bonds_Å": {"O1–H2": 0.98, "O1–H3": 0.99}, "bader_charge_e": -0.03, "bader_charges_e": {"O1": -1.15, "H2": 0.56, "H3": 0.56}, "work_function_eV": {"the_layer_alone": 4.12, "with_it": 3.99}, "wavenumbers_cm-1": "124 160 178 247 476 595 1515 3397 3544", "to_the_nearest_spectators_Å": ["H3–I(l) 2.59", "H2–I(l) 3.25", "O1–I(l) 3.48"], "structure_Å": "O1 0.00 0.00 2.21; H2 0.90 -0.37 2.36; H3 -0.64 -0.69 2.52; Mo(s) -0.20 0.14 -0.10; I(l) -3.00 -1.74 2.33; I(l) 3.93 0.77 2.23; I(l) 0.59 3.43 2.24"}, "run_times": ["a search for a fragment's layers with the learned potential PET-MAD (74 atoms): 528 s on 16 vCPUs (AMD EPYC).", "anneals by molecular dynamics, and relaxations with a learned potential, and not DFT (71 atoms): 73 s on one shared H100.", "relaxations with a learned potential, and not DFT, 2 runs (71 to 74 atoms): 1 to 3 s each on one shared H100.", "rev-vdW-DF2 relaxation of a slab in our DFT code, 9 runs (71 to 74 atoms): 49 to 327 s each on 16 vCPUs (AMD EPYC, Intel Xeon).", "rev-vdW-DF2 single point on a slab in our DFT code, with a search for lower electronic states, 4 runs (71 to 74 atoms): 24 to 278 s each on 16 vCPUs (AMD EPYC).", "a search for a fragment's poses with the learned potential PET-MAD (67 atoms): 46 s on 16 vCPUs (AMD EPYC).", "a search for a fragment's poses among spectators with the learned potential PET-MAD (74 atoms): 206 s on 16 vCPUs (Intel Xeon).", "r²SCAN+rVV10 single point on a slab in our DFT code, with a search for lower electronic states, 2 runs (71 to 74 atoms): 134 to 271 s each on 16 vCPUs (AMD EPYC).", "optB88-vdW single point on a slab in our DFT code, with a search for lower electronic states, 2 runs (71 to 74 atoms): 50 s each on 16 vCPUs (AMD EPYC).", "RPBE single point on a slab in our DFT code, with a search for lower electronic states, 2 runs (71 to 74 atoms): 38 to 86 s each on 16 vCPUs (AMD EPYC, Intel Xeon).", "rev-vdW-DF2 force constants of an adsorbate by finite differences in our DFT code (74 atoms): 353 s on 16 vCPUs (Intel Xeon)."]}